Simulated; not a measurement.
{"formula": "Fe2IrPt", "space_group": "I4/mmm", "property": "optical response and colour of a metal", "method": {"name": "r²SCAN", "program": "dft", "known_error": "In our tests on 21 metals, its reflectance near 633 nm missed the measured one by 4 percentage points in the median, but by 19 to 28 in copper, TiN and AuAl₂, and in an earlier test by 38 in VN."}, "notes": ["The spectrum is that of independent particles, without local fields or spin–orbit coupling. The free electrons' damping isn't calculated, but taken as 0.1 eV. The transitions between bands are smeared by 0.1 eV, and their lifetimes, which would smooth peaks and dips, are left out.", "A reflectance is a flat surface's at normal incidence, and the colour is that of its mirror reflection in daylight. They and ε are means over polarisations. The film is free-standing and has that mean ε, and the sunlight is AM1.5G. The sphere is far smaller than the wavelength, and a value for a range is a mean over photon energy.", "These are the figures of the magnetic order that is given, and can change much with that order. The plasma energy and colour can be far off if the moments are false.", "The lowest plasmon is taken as the first energy at which ε₁ rises through zero with an ε₂ under 2, or under 5 if that zero is sharp. The strongest peak of energy loss can lie far higher. Over 8 eV ε₁ often grazes zero, so the plasmon can be many eV wide, and another zero could have counted. Its energy hasn't been tested against measurement.", "The remaining notes are on the crystal's structure and ground state.", "r²SCAN puts the magnetic metals Cr, Fe and Co too low in energy beside many of their compounds, so one that has been made can seem unstable, most of all where that element is among its competing phases.", "r²SCAN can give a metal moments that are too large, or that the real one lacks, and can choose the wrong order."], "values": {"unscreened_plasma_energy_of_free_electrons_eV": 4.72, "least_unscreened_plasma_energy_over_polarisations_eV": 3.7, "polarisation_of_plasmon_and_onset": "along c", "lowest_plasmon_eV": 20.08, "interband_onset_eV": null, "reflectance_percent": {"450 nm": 67, "550 nm": 67, "633 nm": 64, "650 nm": 63}, "permittivity_at_633_nm": {"ε1": 12, "ε2": 48}, "interband_ε2": {"0.5 eV": 15, "0.75 eV": 17, "1 eV": 39, "1.25 eV": 43, "1.5 eV": 41, "2 eV": 50, "3 eV": 23, "5 eV": 7.2}, "colour_CIELAB": {"L*": 86, "a*": -1, "b*": 0, "C*": 1}, "sunlight_absorbed_by_an_opaque_piece_percent": 36, "daylight_through_a_10_nm_film_percent": 8, "width_of_hyperbolic_range_eV": 0.07, "absorption_of_a_small_sphere_in_water_um2_per_um3": {"400 to 700 nm": 7.5, "700 to 1350 nm": 2.8}, "mean_interband_ε2_from_800_to_2500_nm": 32}, "structure": {"cell": {"a": 3.94, "c": 7.006}, "sites": [["Fe", "4d", 0, 0.5, 0.25], ["Ir", "2a", 0, 0, 0], ["Pt", "2b", 0, 0, 0.5]], "relaxed_in": "r²SCAN", "starting_structure": "a calculated one from the Alexandria database"}, "ground_state": {"method": "r²SCAN", "program": "dft", "energy_above_hull_meV_per_atom": 5, "magnetic_order": "antiferromagnetic"}, "notes_on_the_results": {"notes": ["The free electrons' plasma energy is 4.72 eV (3.7 across c and 6.3 along c). The plasmon is given for light polarised along c, where the crystal conducts best. That polarisation's ε₁ first rises through zero at 0.86 eV, but with an ε₂ of 24 that is too damped to count as a plasmon. The lowest zero that is sharp, or has little loss, is the plasmon at 20.08 eV.", "Up to 8 eV, the mean ε₂ of the transitions between bands has a local peak of 51 at 2.0 eV. For light polarised along c, the ε₂ of the transitions between bands is already over 1 at 0.3 eV, the lowest energy that is looked at, so no onset is given. A clear window, in which it stays under 1 just above the plasmon, is looked for only where the plasmon lies under 5 eV.", "At 633 nm, depending on the polarisation, it reflects 66% across c and 62% along c, a contrast of 4 points.", "The absorption of a small sphere of it in water has no strong, clear peak between 0.5 and 5 eV, but rises to 70 μm² per μm³ by 5 eV. The sphere's plasmon needs ε₁ near −3.5 and a small ε₂.", "From 0.69 eV to 0.76 eV the crystal is hyperbolic: ε₁ is negative for one polarisation and positive for another, and in both larger in size than ε₂. The loss matters least at 0.73 eV, where ε is 29 + 23i across c and −26 + 18i along c. Its lower end is set by the positive ε₁, and just beyond it ε is 23 + 23i across c. Its upper end is set by the negative ε₁, and just beyond it ε is −16 + 19i along c."]}, "run_times": {"this_property": ["r²SCAN single point with independent-particle optics (4 atoms, 3,888 k-points, 972-point k-mesh for the optics, 72 bands, k·p interpolation between the k-points, spin-polarised): 2.0 min on 4 vCPUs (AMD EPYC)."]}}